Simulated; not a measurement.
{"formula": "LaScS3", "space_group": "Pnma", "property": "effective masses", "method": {"name": "r²SCAN without spin–orbit coupling or phonons, as the bare bands' conductivity masses, averaged over each edge's carriers at 300 K", "program": "The DFT code and BoltzTraP2 26.3.1"}, "notes": ["A carrier's mass is the harmonic mean over directions.", "The distance to the next band is the least at one k-point, among the states within 0.1 eV of the edge."], "caution": "Some of these results are doubtful; see the notes after them.", "structure": {"cell": {"a": 8.124, "b": 3.952, "c": 13.515}, "sites": [["La", "4c", 0.0825, 0.25, 0.1735], ["Sc", "4c", 0.3393, 0.25, 0.9457], ["S", "4c", 0.1924, 0.25, 0.7836], ["S", "4c", 0.3413, 0.25, 0.5149], ["S", "4c", 0.481, 0.25, 0.113]], "relaxed_in": "r²SCAN", "starting_structure": "a calculated one from the Alexandria database"}, "values": {"electron_mass_mₑ": 0.54, "electron_masses_by_direction_mₑ": {"along b": 0.44, "along a": 0.54, "along c": 0.71}, "electron_density_of_states_mass_mₑ": 0.54, "effective_density_of_conduction_states_at_300_K_per_cm3": 1e+19, "conduction_bottom_at": "Γ", "distance_to_the_next_conduction_band_eV": 0.42, "hole_mass_mₑ": 0.58, "hole_masses_by_direction_mₑ": {"along b": 0.43, "along a": 0.44, "along c": 1.7}, "hole_density_of_states_mass_mₑ": 0.64, "effective_density_of_valence_states_at_300_K_per_cm3": 1.3e+19, "valence_top_at": "Γ", "distance_to_the_next_valence_band_eV": 0.06}, "ground_state": {"method": "r²SCAN", "program": "dft", "energy_above_hull_meV_per_atom": 33, "magnetic_order": "none"}, "notes_on_the_results": {"notes": ["The gap of these bands, 0.54 eV, is well under HSE06's with spin–orbit coupling, 0.97, so their edges may be other states than the real ones, or have other shapes.", "The remaining notes are on the crystal's structure and ground state.", "The crystal lies 33 meV per atom above another structure of this formula, one from the Materials Project in space group Pnma too but with its atoms arranged differently.", "At its size, the gap in r²SCAN is typically 20 to 40% too narrow, by our tests, and can be under half the real one."], "on_the_method": {"known_error": "These bands' gap is far from HSE06's, which our tests don't cover, and a light band's mass can then be off by a factor of two or more."}}, "run_times": {"this_property": ["r²SCAN single point with band energies, 6 runs (20 atoms, 60 k-points): from 11 s (bands at 36 k-points) to 37 s (bands at 320 k-points) on 16 vCPUs (AMD EPYC), summing to 2.3 min.", "BoltzTraP2, band interpolation and Boltzmann transport (20 atoms, 4 bands, 333 irreducible k-points): 13 s on 4 vCPUs (AMD EPYC).", "Together these used 37 vCPU-minutes."]}}